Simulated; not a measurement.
{"series": "A radical takes an atom from the surface (the surface: Si₀.₅Ge₀.₅(100)-(2×1), with one H on each dimer atom; the site: 1; the bond: to H; the atom's end groups: H; the atom's bonds to the solid: 3)", "what_changes": "the etchant", "about": "These values are gathered from the members' own records, and the series may have further members that aren't given here. A pair of members is compared in the methods that have both. The methods disagree on it if two put it in opposite orders, each by more than any stated margin, and it's otherwise too close to tell if one is within that margin. Signs are counted likewise. A percentage is null where the mean size is within the margin. Agreement between methods doesn't show that they're right.", "quantities": [{"quantity": "the largest rise on the whole way from the reactants to the products, any desorption included, in eV", "methods_and_checks": ["Plane-wave PAW DFT on slabs in the DFT code, with no zero-point terms. A learned potential proposed the structures, r²SCAN+rVV10 converged them, and any other method is a single point on those. For five abstractions of H from silanes and germane by H or Br atoms in the gas, whose measured activation energies are 0.03 to 0.22 eV, r²SCAN+rVV10 and HSE06-D3(BJ) gave no barrier, and CCSD(T) on r²SCAN+rVV10's paths was 67% too low, so all missed our mark. RPBE has no dispersion term, so can put a state that dispersion binds, as it does a large adsorbed molecule, far too high. The methods' agreement is therefore also counted without it. A value “on a cluster” is a hybrid's on the slab, corrected to the named method on a cluster that is cut from it, and so isn't independent of that hybrid's."], "members": [{"member": "CF₃", "note": "A path with no barrier was found. The rise from the adsorbed complex is unknown."}, {"member": "CH₃", "note": "No saddle was found. Its own record lists a doubt.", "r²SCAN+rVV10": 0.14, "CCSD(T) on a cluster": 0.16, "HSE06-D3(BJ)": 0.18, "rev-vdW-DF2": 0.13, "RPBE": 0.03, "ωB97M-V on a cluster": 0.16}, {"member": "I", "note": "No saddle was found. Its own record lists a doubt.", "r²SCAN+rVV10": 0.41, "HSE06-D3(BJ)": 0.44, "rev-vdW-DF2": 0.38, "RPBE": 0.07, "ωB97M-V on a cluster": 0.26}], "agreement": {"margin": 0.03, "all methods but CCSD(T) on a cluster and RPBE and ωB97M-V on a cluster": {"on_each_member's_sign": {"agree": 2, "disagree": 0}, "on_each_pair's_order": {"agree": 1, "disagree": 0}}, "all methods": {"on_each_member's_sign": {"agree": 1, "disagree": 0, "too_close_to_tell": 1}, "on_each_pair's_order": {"agree": 1, "disagree": 0}}, "HSE06-D3(BJ) against r²SCAN+rVV10": {"on_each_member's_sign": {"agree": 2, "disagree": 0}, "on_each_pair's_order": {"agree": 1, "disagree": 0}, "mean_difference": 0.035, "mean_absolute_difference_as_percent_of_the_mean_size": 12.7, "mean_absolute_difference_in_changes_between_members_as_percent_of_their_mean_size": 3.7}, "rev-vdW-DF2 against r²SCAN+rVV10": {"on_each_member's_sign": {"agree": 2, "disagree": 0}, "on_each_pair's_order": {"agree": 1, "disagree": 0}, "mean_difference": -0.02, "mean_absolute_difference_as_percent_of_the_mean_size": 7.3, "mean_absolute_difference_in_changes_between_members_as_percent_of_their_mean_size": 7.4}, "RPBE against r²SCAN+rVV10": {"on_each_member's_sign": {"agree": 1, "disagree": 0, "too_close_to_tell": 1}, "on_each_pair's_order": {"agree": 1, "disagree": 0}, "mean_difference": -0.225, "mean_absolute_difference_as_percent_of_the_mean_size": 81.8, "mean_absolute_difference_in_changes_between_members_as_percent_of_their_mean_size": 85.2}, "ωB97M-V on a cluster against r²SCAN+rVV10": {"on_each_member's_sign": {"agree": 2, "disagree": 0}, "on_each_pair's_order": {"agree": 1, "disagree": 0}, "mean_difference": -0.065, "mean_absolute_difference_as_percent_of_the_mean_size": 30.9, "mean_absolute_difference_in_changes_between_members_as_percent_of_their_mean_size": 63.0}}}, {"quantity": "the adsorption energy, in eV", "methods_and_checks": ["Plane-wave PAW DFT on slabs in the DFT code, with no zero-point terms. A learned potential proposed the structures, r²SCAN+rVV10 converged them, and any other method is a single point on those. For five abstractions of H from silanes and germane by H or Br atoms in the gas, whose measured activation energies are 0.03 to 0.22 eV, r²SCAN+rVV10 and HSE06-D3(BJ) gave no barrier, and CCSD(T) on r²SCAN+rVV10's paths was 67% too low, so all missed our mark. RPBE has no dispersion term, so can put a state that dispersion binds, as it does a large adsorbed molecule, far too high. The methods' agreement is therefore also counted without it. A value “on a cluster” is a hybrid's on the slab, corrected to the named method on a cluster that is cut from it, and so isn't independent of that hybrid's."], "members": [{"member": "CF₃", "note": "Its own record lists a doubt.", "r²SCAN+rVV10": -0.19, "CCSD(T) on a cluster": -0.14, "HSE06-D3(BJ)": -0.15, "rev-vdW-DF2": -0.14, "RPBE": 0.18, "ωB97M-V on a cluster": -0.15}, {"member": "CH₃", "note": "Its own record lists a doubt.", "r²SCAN+rVV10": -0.08, "CCSD(T) on a cluster": -0.09, "HSE06-D3(BJ)": -0.12, "rev-vdW-DF2": -0.1, "RPBE": 0.03, "ωB97M-V on a cluster": -0.1}, {"member": "I", "note": "Its own record lists a doubt.", "r²SCAN+rVV10": -0.64, "HSE06-D3(BJ)": -0.68, "rev-vdW-DF2": -0.74, "RPBE": -0.41, "ωB97M-V on a cluster": -0.35}], "agreement": {"margin": 0.03, "all methods but CCSD(T) on a cluster and RPBE and ωB97M-V on a cluster": {"on_each_member's_sign": {"agree": 3, "disagree": 0}, "on_each_pair's_order": {"agree": 2, "disagree": 0, "too_close_to_tell": 1}}, "all methods": {"on_each_member's_sign": {"agree": 1, "disagree": 1, "too_close_to_tell": 1}, "on_each_pair's_order": {"agree": 2, "disagree": 1}}, "HSE06-D3(BJ) against r²SCAN+rVV10": {"on_each_member's_sign": {"agree": 3, "disagree": 0}, "on_each_pair's_order": {"agree": 2, "disagree": 0, "too_close_to_tell": 1}, "mean_difference": -0.0133, "mean_absolute_difference_as_percent_of_the_mean_size": 13.2, "mean_absolute_difference_in_changes_between_members_as_percent_of_their_mean_size": 14.3}, "rev-vdW-DF2 against r²SCAN+rVV10": {"on_each_member's_sign": {"agree": 3, "disagree": 0}, "on_each_pair's_order": {"agree": 3, "disagree": 0}, "mean_difference": -0.0233, "mean_absolute_difference_as_percent_of_the_mean_size": 18.7, "mean_absolute_difference_in_changes_between_members_as_percent_of_their_mean_size": 26.8}, "RPBE against r²SCAN+rVV10": {"on_each_member's_sign": {"agree": 1, "disagree": 1, "too_close_to_tell": 1}, "on_each_pair's_order": {"agree": 2, "disagree": 1}, "mean_difference": 0.237, "mean_absolute_difference_as_percent_of_the_mean_size": 78.0, "mean_absolute_difference_in_changes_between_members_as_percent_of_their_mean_size": 46.4}, "ωB97M-V on a cluster against r²SCAN+rVV10": {"on_each_member's_sign": {"agree": 3, "disagree": 0}, "on_each_pair's_order": {"agree": 3, "disagree": 0}, "mean_difference": 0.103, "mean_absolute_difference_as_percent_of_the_mean_size": 38.5, "mean_absolute_difference_in_changes_between_members_as_percent_of_their_mean_size": 55.4}, "CCSD(T) on a cluster against r²SCAN+rVV10": {"on_each_member's_sign": {"agree": 2, "disagree": 0}, "on_each_pair's_order": {"agree": 1, "disagree": 0}, "mean_difference": 0.02, "mean_absolute_difference_as_percent_of_the_mean_size": 22.2, "mean_absolute_difference_in_changes_between_members_as_percent_of_their_mean_size": 54.5}}}, {"quantity": "the reaction energy, in eV", "methods_and_checks": ["Plane-wave PAW DFT on slabs in the DFT code, with no zero-point terms. A learned potential proposed the structures, r²SCAN+rVV10 converged them, and any other method is a single point on those. For five abstractions of H from silanes and germane by H or Br atoms in the gas, whose measured activation energies are 0.03 to 0.22 eV, r²SCAN+rVV10 and HSE06-D3(BJ) gave no barrier, and CCSD(T) on r²SCAN+rVV10's paths was 67% too low, so all missed our mark. RPBE has no dispersion term, so can put a state that dispersion binds, as it does a large adsorbed molecule, far too high. The methods' agreement is therefore also counted without it. A value “on a cluster” is a hybrid's on the slab, corrected to the named method on a cluster that is cut from it, and so isn't independent of that hybrid's."], "members": [{"member": "CF₃", "note": "Its own record lists a doubt.", "r²SCAN+rVV10": -1.45, "CCSD(T) on a cluster": -1.59, "HSE06-D3(BJ)": -1.54, "rev-vdW-DF2": -1.59, "RPBE": -1.55, "ωB97M-V on a cluster": -1.63}, {"member": "CH₃", "note": "Its own record lists a doubt.", "r²SCAN+rVV10": -1.49, "CCSD(T) on a cluster": -1.53, "HSE06-D3(BJ)": -1.6, "rev-vdW-DF2": -1.69, "RPBE": -1.68, "ωB97M-V on a cluster": -1.61}, {"member": "I", "note": "Its own record lists a doubt.", "r²SCAN+rVV10": -0.23, "HSE06-D3(BJ)": -0.24, "rev-vdW-DF2": -0.36, "RPBE": -0.34, "ωB97M-V on a cluster": -0.08}], "agreement": {"margin": 0.03, "all methods but CCSD(T) on a cluster and RPBE and ωB97M-V on a cluster": {"on_each_member's_sign": {"agree": 3, "disagree": 0}, "on_each_pair's_order": {"agree": 3, "disagree": 0}}, "all methods": {"on_each_member's_sign": {"agree": 3, "disagree": 0}, "on_each_pair's_order": {"agree": 2, "disagree": 1}}, "HSE06-D3(BJ) against r²SCAN+rVV10": {"on_each_member's_sign": {"agree": 3, "disagree": 0}, "on_each_pair's_order": {"agree": 3, "disagree": 0}, "mean_difference": -0.07, "mean_absolute_difference_as_percent_of_the_mean_size": 6.6, "mean_absolute_difference_in_changes_between_members_as_percent_of_their_mean_size": 7.9}, "rev-vdW-DF2 against r²SCAN+rVV10": {"on_each_member's_sign": {"agree": 3, "disagree": 0}, "on_each_pair's_order": {"agree": 3, "disagree": 0}, "mean_difference": -0.157, "mean_absolute_difference_as_percent_of_the_mean_size": 14.8, "mean_absolute_difference_in_changes_between_members_as_percent_of_their_mean_size": 5.6}, "RPBE against r²SCAN+rVV10": {"on_each_member's_sign": {"agree": 3, "disagree": 0}, "on_each_pair's_order": {"agree": 3, "disagree": 0}, "mean_difference": -0.133, "mean_absolute_difference_as_percent_of_the_mean_size": 12.6, "mean_absolute_difference_in_changes_between_members_as_percent_of_their_mean_size": 7.1}, "ωB97M-V on a cluster against r²SCAN+rVV10": {"on_each_member's_sign": {"agree": 3, "disagree": 0}, "on_each_pair's_order": {"agree": 2, "disagree": 0, "too_close_to_tell": 1}, "mean_difference": -0.05, "mean_absolute_difference_as_percent_of_the_mean_size": 14.2, "mean_absolute_difference_in_changes_between_members_as_percent_of_their_mean_size": 26.2}, "CCSD(T) on a cluster against r²SCAN+rVV10": {"on_each_member's_sign": {"agree": 2, "disagree": 0}, "on_each_pair's_order": {"agree": 0, "disagree": 1}, "mean_difference": -0.09, "mean_absolute_difference_as_percent_of_the_mean_size": 6.1, "mean_absolute_difference_in_changes_between_members_as_percent_of_their_mean_size": 250.0}}}]}